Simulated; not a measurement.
{"formula": "FeIr3", "space_group": "Pm-3m", "property": "dilute substitutional solute", "of": {"solute": "Mn"}, "method": {"name": "r²SCAN supercell, relaxed in a fixed cell and corrected for its strain", "program": "dft", "known_error": "In pure non-magnetic metals, plain r²SCAN missed 22 measured heats of solution by 0.13 eV on average and up to 0.5, 32 changes of volume by 0.6 Å³ and up to 3.8, with transition metals' the worst, and 18 bindings with a vacancy by 0.07 eV and up to 0.2, and all three heats at saturation were 0.3 to 0.7 eV too high; no compound was checked; no magnet was checked in this functional."}, "notes": ["One atom of Mn took the place of one of Fe or Ir in an antiferromagnetic supercell of 64 atoms that repeats every 10.7 Å, and the atoms were relaxed in the fixed cell. Each of three unlike sites was calculated.", "The values leave out spin–orbit coupling.", "The remaining notes are on the crystal's structure and ground state.", "A real form can lie above another if it is made at high pressure or temperature. DFT can also misrank two forms, as r²SCAN puts rutile above anatase, and hcp Co above bcc.", "r²SCAN puts the magnetic metals Cr, Fe and Co too low in energy beside many of their compounds, so one that has been made can seem unstable, most of all where that element is among its competing phases.", "r²SCAN can give a metal moments that are too large, or that the real one lacks, and can choose the wrong order."], "caution": "The crystal's structure or ground state is in some doubt; see the notes after the results.", "structure": {"cell": {"a": 3.806}, "sites": [["Fe", "1a", 0, 0, 0], ["Ir", "3c", 0, 0.5, 0.5]], "relaxed_in": "r²SCAN", "starting_structure": "a calculated one from the Materials Project"}, "values": {"replaces": "Fe", "heat_of_solution_from_its_element_eV": -1.0, "chemical_potential_of_the_replaced_atom_for_that_heat_from_its_element_eV": -0.37, "heat_of_solution_at_saturation_eV": -0.04, "change_of_volume_Å3_per_solute_atom": 0.6, "solute_moment_μB": 3.4}, "ground_state": {"method": "r²SCAN", "program": "dft", "energy_above_hull_meV_per_atom": 31, "magnetic_order": "antiferromagnetic"}, "notes_on_the_results": {"notes": ["Its heat of solution on Fe is −1.00 eV, counted from antiferromagnetic δ-Mn (space group Im-3m, lower in r²SCAN than its usual form), so dissolving it gives off heat. By these energies the host lies above a mixture of other phases, and so can't grow in equilibrium. The conditions that those would set stand in for its growth, with a chemical potential, counted from the element at 0 K, of −0.37 eV for Fe. The heat would be −0.48 eV on Ir and −0.45 eV on Ir. At saturation the heat on Fe is −0.04 eV, with chemical potentials, counted from the elements at 0 K, of −0.96 eV for Mn and −0.37 eV for Fe, in equilibrium with solid FeIr₇ from Alexandria and solid MnIr₇ from Alexandria. That heat depends on how stable solid FeIr₇ and solid MnIr₇ really are, for which only a predicted structure was used. With little or no cost even then, it may dissolve far beyond the dilute limit, or form a compound that isn't listed. The host lies 31 meV per atom above its competing phases of other formulas, and is taken as level with them for the chemical potentials, which is a convention: setting them by the host and some of those phases could move a heat by many times that much.", "With the Mn on Fe, relaxing moves the nearest atoms: 12 Ir by under 0.01 Å. The Mn stays on the site, and as nearest neighbours has 12 Ir at 2.70 Å. By the cell's stress and the host's bulk modulus, each atom of Mn would swell the crystal by 0.6 Å³, or 4% of a mean atom's volume. The Mn has a moment of 3.36 μB. A real solute's may fluctuate or be screened, which this calculation can't show, and its size and heat depend on it. The cell has a net moment of 0.82 μB, against the solute's.", "On Ir the Mn would change the volume by −0.8 Å³, has a moment of 3.49 μB, and has 8 Ir at 2.65 to 2.69 Å and 4 Fe at 2.70 to 2.76 Å. On Ir it would change the volume by −0.8 Å³, has a moment of 3.49 μB, and has 8 Ir at 2.67 Å and 4 Fe at 2.72 Å.", "No site between the atoms was calculated. Each cell was relaxed again after the Mn had been pushed 0.3 Å off its place, so that no symmetry could hold it. That gained no more than 0.02 eV. A lower form may still have been missed. Zero-point motion and the entropy of vibrations are left out.", "The remaining notes are on the crystal's structure and ground state.", "Another structure of this formula, one from the Materials Project in space group I4/mmm, lies 16 meV per atom below the crystal.", "In its magnetic order, a distortion strains the crystal by up to 0.6%, which is averaged out in the structure that is given."]}, "run_times": {"this_property": ["Choice of a supercell: 3 s on 16 vCPUs (AMD EPYC).", "r²SCAN single point (8 atoms, 1,536 k-points, spin-polarised): 13 s on 16 vCPUs (Intel Xeon).", "r²SCAN single point, 11 runs (spin-polarised): from 13 s (8 atoms, 1,536 k-points) to 5.4 min (64 atoms, 192 k-points) on 16 vCPUs (AMD EPYC), summing to 13 min.", "r²SCAN relaxation in a fixed cell, 9 runs (64 atoms, 16 k-points, spin-polarised): from 30 s (3 steps) to 2.7 min (5 steps) on 16 vCPUs (AMD EPYC), summing to 13 min.", "Together these used 7.0 vCPU-hours.", "Its runs, timed or not, include those on the perfect crystal, but not any shared ones behind its elements' energies and its competing phases."]}}